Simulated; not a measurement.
{"formula": "CuC5NH5Cl3", "space_group": "P-1", "property": "electric field gradients and quadrupole couplings", "method": {"name": "r²SCAN+rVV10", "program": "dft", "known_error": "In our tests on 74 crystals, none a known magnet or with a U, 83 quadrupole couplings lay typically 10% from the measured ones, but small ones can be far off, and in four salts with nearly degenerate d orbitals Fe's Mössbauer splittings were mostly 1.6 to 3 times too large."}, "notes": ["The gradients are for atoms at rest. Vzz is the tensor's principal value of largest size. A coupling is the size of eQVzz/h, for the isotope's tabulated quadrupole moment Q (Stone, IAEA, INDC(NDS)-0833, 2021). A site's number counts its element's sites in the structure's order.", "The gradients are those of the magnetic state, whose order, uneven filling of the orbitals or slight distortion can give a site a gradient or an asymmetry that the structure's symmetry forbids. Where it makes a site's atoms differ, the largest is given. An NQR line leaves out the hyperfine field of that order, which would split it.", "Our tests had no ²H, and no ¹⁴N in a molecule. Where water or a CH₃, NH₃ or NH₄ group turns, a measured coupling is an average, and can be far smaller.", "The remaining notes are on the crystal's structure and ground state.", "r²SCAN binds monovalent Cu in halides too weakly against divalent Cu and the metal, by 0.3 to 0.5 eV for each Cu atom in our tests against measurement. So it makes the real CuCl, CuBr and CuI unstable, and halides with less Cu too stable.", "Without a U, the gap in r²SCAN+rVV10 of a compound with moments on an open d shell can be several times too narrow.", "r²SCAN+rVV10 can choose the wrong magnetic order, or give one to a crystal that really has none."], "caution": "Some of these results are doubtful; see the notes after them.", "structure": {"cell": {"a": 3.804, "b": 9.935, "c": 10.592, "alpha": 114.39, "beta": 95.23, "gamma": 94.19}, "sites": [["N", "2i", 0.1382, 0.3123, 0.1811], ["H", "2i", 0.0453, 0.8666, 0.0082], ["H", "2i", 0.0369, 0.2547, 0.2343], ["H", "2i", 0.2108, 0.2559, 0.8549], ["H", "2i", 0.3313, 0.4932, 0.367], ["H", "2i", 0.4018, 0.3644, 0.7511], ["Cu", "2i", 0.3363, 0.9023, 0.589], ["C", "2i", 0.0997, 0.2442, 0.0413], ["C", "2i", 0.2432, 0.316, 0.9675], ["C", "2i", 0.3141, 0.4488, 0.2544], ["C", "2i", 0.4245, 0.46, 0.0387], ["C", "2i", 0.4596, 0.5257, 0.1852], ["Cl", "2i", 0.0965, 0.2898, 0.473], ["Cl", "2i", 0.2656, 0.8904, 0.3652], ["Cl", "2i", 0.4044, 0.9459, 0.815]], "relaxed_in": "r²SCAN+rVV10", "starting_structure": "a measured one from the Crystallography Open Database"}, "values": {"sites": {"N": {"Vzz_1e21_V_per_m2": 1.61, "asymmetry": 0.38, "isotope": "14N", "quadrupole_coupling_size_MHz": 0.795, "highest_NQR_line_MHz": 0.672}, "H1": {"Vzz_1e21_V_per_m2": 2.68, "asymmetry": 0.07, "isotope": "2H", "quadrupole_coupling_size_MHz": 0.185, "highest_NQR_line_MHz": 0.142}, "H2": {"Vzz_1e21_V_per_m2": 2.78, "asymmetry": 0.11, "isotope": "2H", "quadrupole_coupling_size_MHz": 0.192, "highest_NQR_line_MHz": 0.149}, "H3": {"Vzz_1e21_V_per_m2": 2.79, "asymmetry": 0.08, "isotope": "2H", "quadrupole_coupling_size_MHz": 0.193, "highest_NQR_line_MHz": 0.149}, "H4": {"Vzz_1e21_V_per_m2": 2.74, "asymmetry": 0.07, "isotope": "2H", "quadrupole_coupling_size_MHz": 0.19, "highest_NQR_line_MHz": 0.145}, "H5": {"Vzz_1e21_V_per_m2": 2.79, "asymmetry": 0.08, "isotope": "2H", "quadrupole_coupling_size_MHz": 0.193, "highest_NQR_line_MHz": 0.149}, "Cu": {"Vzz_1e21_V_per_m2": -11.7, "asymmetry": 0.03, "Vzz_axis": "at 88° to its shortest bond (to Cl)", "isotope": "63Cu", "quadrupole_coupling_size_MHz": 62.4, "highest_NQR_line_MHz": 31.2}, "C1": {"Vzz_1e21_V_per_m2": -3.77, "asymmetry": 0.85}, "C2": {"Vzz_1e21_V_per_m2": 3.25, "asymmetry": 0.27}, "C3": {"Vzz_1e21_V_per_m2": -3.65, "asymmetry": 0.82}, "C4": {"Vzz_1e21_V_per_m2": 3.48, "asymmetry": 0.34}, "C5": {"Vzz_1e21_V_per_m2": 3.22, "asymmetry": 0.29}, "Cl1": {"Vzz_1e21_V_per_m2": 12.1, "asymmetry": 0.27, "isotope": "35Cl", "quadrupole_coupling_size_MHz": 24.0, "highest_NQR_line_MHz": 12.1}, "Cl2": {"Vzz_1e21_V_per_m2": -9.74, "asymmetry": 0.81, "isotope": "35Cl", "quadrupole_coupling_size_MHz": 19.2, "highest_NQR_line_MHz": 10.6}, "Cl3": {"Vzz_1e21_V_per_m2": 14.2, "asymmetry": 0.09, "isotope": "35Cl", "quadrupole_coupling_size_MHz": 28.0, "highest_NQR_line_MHz": 14.0}}}, "ground_state": {"method": "r²SCAN+rVV10", "program": "dft", "energy_above_hull_meV_per_atom": 156, "magnetic_order": "antiferromagnetic"}, "notes_on_the_results": {"notes": ["By Löwdin's projections, Cu's d orbitals hold 9.42 electrons, and dxy + dx²−y² − (dxz + dyz)/2 − dz² is −0.52, with z along the axis of Vzz. These counts move charge from anions to cations, so they compare only between sites with like neighbours, and to about 0.03 electron. A positive imbalance makes Vzz more positive, but uneven p orbitals, which aren't counted, often outweigh it.", "Where the asymmetry is near 1, Vzz's sign and axis say little."]}, "run_times": {"this_property": ["r²SCAN+rVV10 single point with electric field gradients (30 atoms, 144 k-points, spin-polarised): 98 s on 16 vCPUs (AMD EPYC).", "r²SCAN+rVV10 single point (30 atoms, 144 k-points, spin-polarised): 1.9 min on 16 vCPUs (AMD EPYC).", "Together these used 56 vCPU-minutes."]}}